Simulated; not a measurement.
{"formula": "Ba2AgPtO6", "space_group": "I4/m", "property": "magnetic moments under pressure", "method": {"name": "r²SCAN, from cells of slightly less and more volume with the shape and atoms relaxed, at 0 K", "program": "dft", "known_error": "In our tests of r²SCAN on three strongly magnetic metals, the net moment's fall with pressure was within 12% of the measured one in two of them, but three times too small in YFe₂, and in 29 crystals whose d ln m/d ln V was 1 or more, another meta-GGA found no magnetic order in half, and typically differed by a factor of two in the rest."}, "notes": ["The values leave out spin–orbit coupling.", "The remaining notes are on the crystal's structure and ground state.", "Without a U, r²SCAN can turn an insulating oxide or halide with moments into a metal.", "The magnetic orders were compared without spin–orbit coupling, which is strong on Pt, and can change which is lowest.", "r²SCAN can give a metal moments that are too large, or that the real one lacks, and can choose the wrong order."], "caution": "Some of these results are doubtful; see the notes after them.", "values": {"log_moment_slope_with_log_volume": null, "hydrostatic_bulk_modulus_GPa": 97.3}, "structure": {"cell": {"a": 5.716, "c": 8.877}, "sites": [["Ag", "2a", 0, 0, 0], ["Ba", "4d", 0, 0.5, 0.25], ["Pt", "2b", 0, 0, 0.5], ["O", "4e", 0, 0, 0.2804], ["O", "8h", 0.2094, 0.3166, 0]], "relaxed_in": "r²SCAN", "starting_structure": "a calculated one from the Alexandria database"}, "ground_state": {"method": "r²SCAN", "program": "dft", "energy_above_hull_meV_per_atom": 85, "magnetic_order": "ferromagnetic"}, "notes_on_the_results": {"notes": ["With 2% less and more volume (steps of 0.02 in ln V), and the shape and atoms relaxed, in the same magnetic order, the pressure changes by +1.90 and −1.99 GPa, which is a bulk modulus of 97.3 GPa. Each 1% of volume changes a by 0.35% and c by 0.30%.", "The integral of the spin density's size, which is 0.31 μB per atom, changes by −9.25% when squeezed and by +1.76% when stretched. Those make no single slope, as where the spin state changes. The squeezed side alone gives a d ln m/d ln V of 4.63 and the stretched side 0.88, and neither counts as a result.", "The remaining notes are on the crystal's structure and ground state.", "The crystal's relaxation began in space group P2_1/c with 20 atoms in the primitive cell, and ended within 0.03 Å of the higher symmetry of space group I4/m."]}, "run_times": {"this_property": ["r²SCAN relaxation in a fixed cell, 11 runs (40 atoms, 144 k-points, spin-polarised): from 3.3 min to 12 min (both of those: 5 steps) on 16 vCPUs, summing to 88 min."]}}